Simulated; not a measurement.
{"reaction": "ReCp(CO)2(PF3) → ReCp(CO)2 + PF3", "what": "Loss of PF3 from dicarbonyl(cyclopentadienyl)(trifluorophosphine)rhenium as a neutral molecule, in the gas", "ligands": {"Cp": "cyclopentadienyl", "CO": "carbonyl", "PF3": "trifluorophosphine"}, "about": "Each species is calculated as one uncharged molecule in vacuum, in its lowest form found, whatever its form in a real solid, liquid or vapour. Molecules are chosen to fill series, and some have never been made.", "series": ["Loss of L from ReCp(CO)2L as a neutral molecule, in the gas"], "method": {"program": "The DFT code, in Gaussian basis sets, with all electrons and scalar relativity (X2C).", "structures": "Shapes, conformers and spins were searched with the learned potential OrbMol-v2. The lowest few of each spin were then relaxed in PBE0-D3(BJ), which also gave the harmonic vibrations. That used x2c-TZVPPall on C and H, and the energies' basis on other atoms.", "energies": "Single points on those structures, each with a search for lower electronic states, in x2c-TZVPPall (quadruple zeta from K on) with added diffuse functions, and with no counterpoise correction. Open shells are unrestricted, and so is a singlet where that lowers it. Each species has the spin that is lowest in ωB97M-V, which is the main method. ωB97M(2) is a double hybrid. Its second-order term can fail badly for a partly filled d shell, above all in the first row.", "CCSD(T)": "On restricted Hartree–Fock orbitals, in x2c-TZVPPall, plus MP2's change on going to x2c-QZVPPall with added diffuse functions. Hf to Hg instead have cc-pwCVTZ-PP and cc-pwCVQZ-PP, with core potentials. The valence is correlated, with any shells just under it, and the rest is frozen. It isn't extrapolated to a complete basis.", "thermal_terms": "An ideal gas at 1 bar, of rigid rotors with PBE0-D3(BJ)'s unscaled harmonic vibrations. The entropy of modes under about 100 cm⁻¹ is damped by Grimme's formula. Only one conformer counts, so entropies and free energies of floppy molecules are rough. All the methods share these terms, and the spin–orbit shift.", "charges_and_bond_orders": "Intrinsic charges and spin populations come from the DFT code's own form of intrinsic atomic orbitals, and bond orders are Wiberg–Mayer indices in similar orbitals.", "spin_orbit_coupling": "Its shift is that of self-consistent two-component PBE0, in a triple-zeta basis with spin–orbit core potentials on heavy atoms. A light degenerate radical has its first-order lowering instead, and a free F, Cl or Br atom has its hydride's shift plus that lowering (an atom's from the DFT code's built-in PBE atom)."}, "check_against_measurements": "This reaction counts as unchecked, as the check had too few cases like it. On 25 measured binding enthalpies of neutral ligands (mostly CO on transition metals, and amines and ethers on group 13), ωB97M-V is off by a mean of 13 kJ/mol (12%), and misses the marks that were set beforehand.", "check_of_the_search": "Of 139 random reactions that were searched again, with 2.5 times the effort and other random starts, 0 of 263 species and 2 of 32 saddles came out over 4 kJ/mol lower. The largest fall in a barrier was 41 kJ/mol (13%). The reaction enthalpies moved by a mean of 0.1 kJ/mol (0.04%). That leaves out 1 whose repeat hadn't ended.", "products_less_reactants": {"enthalpy_at_298_K_kJ_per_mol": {"ωB97M-V": 278.3, "PBE0-D3(BJ)": 290.9, "r²SCAN-D4": 290.2, "ωB97M(2)": 291.9, "CCSD(T)": 282.5}, "agreement": "The 5 values agree on its sign. They span 14 kJ/mol, or 5% of ωB97M-V's.", "its_parts_kJ_per_mol": {"ωB97M-V electronic energy": 291.5, "spin–orbit shift": -4.8, "PBE0-D3(BJ) zero-point energy": -8.4, "heating to 298 K": 0.0}, "PBE0-D3(BJ)_entropy_at_298_K_J_per_mol_K": 176, "ωB97M-V_Gibbs_energy_at_1_bar_kJ_per_mol": {"298 K": 226, "500 K": 188, "700 K": 151}, "D3(BJ)_dispersion's_part_of_PBE0's_value_kJ_per_mol": 18.4}, "the_broken_bond_in_PBE0-D3(BJ)": {"ligand": "PF3", "distances_Å": {"Re–P": 2.209}, "bond_order": 0.95, "relaxed_force_constant_N_per_m": 317, "ligand's_intrinsic_charge_e": 0.14, "ligand's_Bader_charge_e": -0.09, "electronic_energy_to_part_the_unrelaxed_fragments_kJ_per_mol": 318, "their_relaxation_afterwards_kJ_per_mol": {"the rest": -14, "the ligand": -1}}, "ceilings_on_the_rate": {"method": "A rough ceiling, as no path was searched: the equilibrium constant, times the rate at which the two products would rejoin if every collision of hard spheres 5 Å across did so, and at most kT/h. A barrier to rejoining, a change of spin or the need to line up makes the real rate lower, perhaps by powers of ten. It's the forward rate alone, in the high-pressure limit, so a small molecule at a reactor's pressure can be far slower, and a surface far faster. The rates aren't checked against measurements, and an error of 10 kJ/mol changes one 8-fold at 300 °C. The methods share their entropies, whose error can be tenfold too, and isn't in the spread.", "200 °C": {"log10_of_the_rate_per_s": {"ωB97M-V": -11.7, "PBE0-D3(BJ)": -13.1, "r²SCAN-D4": -13.0, "ωB97M(2)": -13.2, "CCSD(T)": -12.1}, "spread_across_methods_in_powers_of_ten": 1.5, "in_ωB97M-V": {"set_by": "the products' parting", "ΔH_kJ_per_mol": 276, "log10_of_the_prefactor_of_exp(−ΔH/RT)_per_s": 18.8}}, "300 °C": {"log10_of_the_rate_per_s": {"ωB97M-V": -6.3, "PBE0-D3(BJ)": -7.4, "r²SCAN-D4": -7.4, "ωB97M(2)": -7.5, "CCSD(T)": -6.7}, "spread_across_methods_in_powers_of_ten": 1.2, "in_ωB97M-V": {"set_by": "the products' parting", "ΔH_kJ_per_mol": 275, "log10_of_the_prefactor_of_exp(−ΔH/RT)_per_s": 18.7}}, "400 °C": {"log10_of_the_rate_per_s": {"ωB97M-V": -2.5, "PBE0-D3(BJ)": -3.5, "r²SCAN-D4": -3.5, "ωB97M(2)": -3.6, "CCSD(T)": -2.9}, "spread_across_methods_in_powers_of_ten": 1.1, "in_ωB97M-V": {"set_by": "the products' parting", "ΔH_kJ_per_mol": 273, "log10_of_the_prefactor_of_exp(−ΔH/RT)_per_s": 18.7}}}, "species": [{"species": "ReCp(CO)2(PF3)", "name": "dicarbonyl(cyclopentadienyl)(trifluorophosphine)rhenium", "formula": "C7H5F3O2PRe", "spin": "singlet", "spins_tried": ["singlet", "triplet", "quintet"], "starts_relaxed": {"by the learned potential": 38, "by DFT, until clearly higher": 6}, "in_PBE0-D3(BJ)": {"bonds_to_the_centre": [{"ligand": "Cp", "count": 1, "binds": "by 5 of its 5 possible donor atoms", "distances_Å": {"Re–C": [2.293, 2.293, 2.294, 2.302, 2.302]}, "sum_of_those_bonds'_orders": 1.24, "ligand's_intrinsic_charge_e": -0.26}, {"ligand": "CO", "count": 2, "distances_Å": {"Re–C": 1.906}, "bond_order": 1.17, "relaxed_force_constant_N_per_m": 398, "ligand's_intrinsic_charge_e": -0.12}, {"ligand": "PF3", "count": 1, "distances_Å": {"Re–P": 2.209}, "bond_order": 0.95, "relaxed_force_constant_N_per_m": 317, "ligand's_intrinsic_charge_e": 0.14}], "angles_degrees": {"C–Re–C": [89], "C–Re–Cp": [126], "C–Re–P": [89], "Cp–Re–P": [127]}, "centre's_charge_e": {"intrinsic": 0.36, "Bader": 1.02}, "dipole_moment_D": 4.86, "highest_filled_level_eV": -6.89, "orbital_gap_eV": 6.25, "zero_point_energy_kJ_per_mol": 298.3, "entropy_at_298_K_J_per_mol_K": 496, "strongest_harmonic_infrared_bands_[cm⁻¹,km/mol]": [[529, 85], [883, 323], [894, 316], [2042, 1147], [2096, 868]], "atoms_Å": "Re 0.000 0.000 0.000; C 0.501 2.024 0.976; C 0.243 1.079 2.019; C -1.102 0.660 1.899; C -1.689 1.334 0.790; C -0.688 2.176 0.226; H 1.431 2.542 0.805; H 0.945 0.758 2.772; H -1.600 -0.052 2.539; H -2.711 1.249 0.460; H -0.816 2.821 -0.629; C -0.646 -1.792 0.072; O -1.074 -2.854 0.159; C -0.206 -0.027 -1.894; O -0.359 0.012 -3.032; F 2.334 -2.006 -1.194; P 2.046 -0.793 -0.256; F 2.831 -1.312 0.998; F 3.182 0.147 -0.788"}}, {"species": "ReCp(CO)2", "name": "dicarbonyl(cyclopentadienyl)rhenium", "formula": "C7H5O2Re", "spin": "singlet", "spins_tried": ["singlet", "triplet", "quintet"], "electronic_energies_of_other_low_spins_over_this_one_kJ_per_mol": {"triplet": {"ωB97M-V": 24.9, "PBE0-D3(BJ)": 25.3, "r²SCAN-D4": 21.1, "ωB97M(2)": 41.5}}, "starts_relaxed": {"by the learned potential": 58, "by DFT, until clearly higher": 3}, "in_PBE0-D3(BJ)": {"bonds_to_the_centre": [{"ligand": "Cp", "count": 1, "binds": "by 5 of its 5 possible donor atoms", "distances_Å": {"Re–C": [2.175, 2.175, 2.283, 2.284, 2.301]}, "sum_of_those_bonds'_orders": 1.75, "ligand's_intrinsic_charge_e": -0.24}, {"ligand": "CO", "count": 2, "distances_Å": {"Re–C": 1.898}, "bond_order": 1.25, "relaxed_force_constant_N_per_m": 385, "ligand's_intrinsic_charge_e": -0.16}], "angles_degrees": {"C–Re–C": [91], "C–Re–Cp": [124]}, "centre's_charge_e": {"intrinsic": 0.55, "Bader": 1.07}, "dipole_moment_D": 4.25, "highest_filled_level_eV": -6.11, "orbital_gap_eV": 3.31, "zero_point_energy_kJ_per_mol": 267.4, "entropy_at_298_K_J_per_mol_K": 398, "strongest_harmonic_infrared_bands_[cm⁻¹,km/mol]": [[532, 24], [623, 38], [818, 29], [2007, 1352], [2065, 1058]], "atoms_Å": "Re 0.000 0.000 0.000; C 1.461 1.336 -0.900; C 1.381 1.757 0.468; C 1.803 0.665 1.265; C 2.205 -0.408 0.432; C 1.969 -0.001 -0.923; H 1.239 1.939 -1.766; H 1.062 2.723 0.824; H 1.810 0.649 2.345; H 2.612 -1.351 0.756; H 2.194 -0.573 -1.808; C -1.444 0.913 -0.826; O -2.233 1.532 -1.396; C -0.480 -1.622 -0.862; O -0.664 -2.595 -1.454"}}, {"species": "PF3", "name": "phosphorus trifluoride", "formula": "F3P", "smiles": "FP(F)F", "spin": "singlet"}], "run_times": ["search over shapes, conformers and spins, with the learned potential OrbMol-v2, 3 runs (4 to 19 atoms): 13 to 241 s each on 4 vCPUs (AMD EPYC).", "PBE0-D3(BJ) relaxations and vibrations, in the DFT code (19 atoms): 1,107 s on 16 vCPUs (AMD EPYC).", "single points in four functionals, with PBE0's charges and bond orders, in the DFT code (19 atoms): 207 s on 16 vCPUs (AMD EPYC).", "PBE0-D3(BJ) relaxations and vibrations, in the DFT code (15 atoms): 1,970 s on 8 vCPUs (AMD EPYC).", "single points in four functionals, with PBE0's charges and bond orders, in the DFT code, 2 runs (15 atoms): 318 to 714 s each on 8 vCPUs (AMD EPYC).", "PBE0-D3(BJ) relaxations and vibrations, in the DFT code (4 atoms): 23 s on 4 vCPUs (AMD EPYC).", "single points in four functionals, with PBE0's charges and bond orders, in the DFT code (4 atoms): 13 s on 4 vCPUs (AMD EPYC).", "PBE0 single points without and with spin–orbit coupling, in the DFT code, 2 runs (15 to 19 atoms): 28 to 61 s each on 8 vCPUs (AMD EPYC).", "CCSD(T) in a triple-zeta basis, and MP2 in a quadruple-zeta one, in the DFT code (19 atoms): 51 s on one H200.", "CCSD(T) in a triple-zeta basis, and MP2 in a quadruple-zeta one, in the DFT code (15 atoms): 425 s on 32 vCPUs (AMD EPYC).", "PBE0 single points without and with spin–orbit coupling, in the DFT code (4 atoms): 4 s on 4 vCPUs (AMD EPYC).", "CCSD(T) in a triple-zeta basis, and MP2 in a quadruple-zeta one, in the DFT code (4 atoms): 8 s on 4 vCPUs (AMD EPYC).", "PBE0-D3(BJ) single points of the two unrelaxed fragments, in the DFT code (15 atoms): 84 s on 8 vCPUs (AMD EPYC)."]}